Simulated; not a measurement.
{"formula": "Fe2IrPd", "space_group": "P4/mmm", "property": "orbital make-up of the electronic states", "method": {"name": "r²SCAN, with Löwdin's projections of the states", "program": "our DFT code", "known_error": "In our tests on 61 crystals, our DFT code and VASP agreed within 0.05 eV on a centre and 1 point on a share nine times in ten, but another choice of orbitals often changes a share by 10 to 60% of itself, and typically moves a centre by 0.1 eV, or by 0.3 for an early metal's d and 0.7 for a metal's p."}, "notes": ["Our DFT code projects the states on free atoms' orbitals, made orthogonal by Löwdin's method, and our own script averages over energy, so counts and shares are approximate.", "A shell's centre is the mean energy of the middle 80% of its filled states, over all its element's atoms, and its marks are the means around their 10% and 90% points. Its count includes its share of the bonds, so a formally empty shell has one too.", "Energies are from the Fermi level, and states are counted down to −12 eV. A shell may have gaps between its marks, so its centre is a mean and needn't be a level. Weight in a distant band can pull a mark far out, and the centre too.", "Densities of states are of both spins, and are converged to about 5%, except beside narrow peaks and in dips. Those at the Fermi level are averaged over about 0.1 eV, so beside a steep edge they take in its tail.", "The rest of the states lies in shells that aren't named, such as most elements' outer s, or in no orbital, as between the atoms. Most metals' empty p shells aren't projected on, so their neighbours' counts and shares take in part of that weight.", "These states are calculated without spin–orbit coupling, which would split Ir 5d.", "The remaining notes are on the crystal's structure and ground state.", "r²SCAN puts the magnetic metals Cr, Fe and Co too low in energy beside many of their compounds, so one that has been made can seem unstable, most of all where that element is among its competing phases.", "r²SCAN can give a metal moments that are too large, or that the real one lacks, and can choose the wrong order."], "values": {"filled_shells": {"Fe 3d": {"electrons_per_atom": 6.5, "centre_eV": -3.73, "lower_mark_eV": -5.6, "upper_mark_eV": -1.1}, "Ir 5d": {"electrons_per_atom": 8.1, "centre_eV": -3.56, "lower_mark_eV": -6.1, "upper_mark_eV": -1.2}, "Pd 4d": {"electrons_per_atom": 9.3, "centre_eV": -3.5, "lower_mark_eV": -5.4, "upper_mark_eV": -1.6}}, "states_at_the_fermi_level_per_eV_per_atom": 0.65, "mean_states_per_eV_per_atom_in_ranges_from_the_fermi_level": {"−1.5 to 0 eV": 0.78, "−0.3 to 0 eV": 0.52, "0 to 0.3 eV": 0.63, "0 to 1.5 eV": 1.22}, "shares_at_the_fermi_level_percent": {"Fe 3d": 57, "Ir 5d": 16, "Pd 4d": 10, "the rest": 16}, "states_at_the_fermi_level_per_eV_per_atom_of_its_element": {"Fe 3d": 0.74, "Ir 5d": 0.43, "Pd 4d": 0.27}}, "structure": {"cell": {"a": 2.793, "c": 6.956}, "sites": [["Fe", "2g", 0, 0, 0.2414], ["Ir", "1c", 0.5, 0.5, 0], ["Pd", "1d", 0.5, 0.5, 0.5]], "relaxed_in": "r²SCAN", "starting_structure": "a calculated one from the Alexandria database"}, "ground_state": {"method": "r²SCAN", "program": "our DFT code", "energy_above_hull_meV_per_atom": 13, "magnetic_order": "antiferromagnetic"}, "notes_on_the_results": {"notes": ["Within 1.5 eV of the Fermi level the density of states, per eV and atom and averaged over about 0.1 eV, is highest (2.32) at +1.25 eV. It stays above half of that from +0.68 to +1.48 eV. Within 1.5 eV of the Fermi level it is lowest (0.36) at +0.35 eV."]}, "run_times": {"this_property": ["Our DFT code, r²SCAN single point with density of states (8 atoms, 405 k-points, 2,890-point k-mesh for the density of states, spin-polarised): 20 s on 16 vCPUs (AMD EPYC)."]}}